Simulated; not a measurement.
{"material": "amorphous Si₉₅La₅ oxynitride with 79% N", "family": "silicate glasses and oxynitrides", "design": {"base": "Si", "second": "La", "second_percent": 5, "third": null, "third_percent": 0, "fourth": null, "fourth_percent": 0, "nitrogen": 79}, "nominal_atomic_percent": {"La": 2.07, "N": 46.3, "O": 12.31, "Si": 39.32}, "method": "The learned potential PET-MAD-S 1.6 cooled 6 melts of about 100 atoms (starting temperature 3600 to 4300 K) at 79 to 95 K/ps, with its pressure corrected to DFT's, to 45% of their starting temperature, and then to 300 K in a few ps. r²SCAN+rVV10 then relaxed each glass's atoms and volume at 0 K. Springs kept the hot anions from pairing. So fast a quench leaves more disorder than a real glass has, and the composition may really crystallise or unmix. VASP then calculated the cells in r²SCAN+rVV10 at one k-point, without spin. A cell counts as relaxed if no force is over 0.15 eV/Å. A learned potential proposes how the ions follow a strain or a field, and directions in which it slides are pinned. That can leave one cell's modulus a fifth too high. The moduli are Voigt's averages, an upper bound. Neighbours are counted within 1.32 times the cation's usual distance to its three nearest anions, and their means are over the cations. The mean bond length averages each kind of bond's median. The formation energy is from the elements' crystals and molecules, whose runs had their own cutoff and k-meshes, with no correction. ε∞ and the Born charges are plain r²SCAN's. The spectrum is VASP's r²SCAN+U, with a U of 3 eV on La's 4f shell, in Dudarev's form. It is of independent electrons on a 2×2×2 mesh, with the empty bands raised by HSE06's shift from r²SCAN+U's levels. Tauc's line is fitted where α is 30,000 to 200,000 per cm, and no gap is given where it ends well below the cells' lowest transitions. The index is at 633 nm, from ε∞ in a finite field, with that spectrum's dispersion.", "check_against_measurements": {"summary": "Against measurements on dense films and bulk glasses of oxides and oxynitrides, this method's mean error, and its root-mean-square error in a change, were: density 1% low and 5% (45 cases); Young's modulus 18% low and 21% (29 cases); index 1% high and 3% (34 cases); dielectric constant κ 3% low and 37% (76 cases); Tauc gap 13% low and 23% (31 cases, and 1 with no value). Over amorphous materials of all sorts, they were 1% high and 2% for 50 bond lengths, and 1% high and 13% for 53 coordination numbers. No formation energy or thermal conductivity was compared. Those cases had no U on La, so the Tauc gap and the index with it haven't been compared with measurements.", "properties": {"density": {"bar": "met", "least_change_taken_as_resolved": "12%"}, "Young's modulus": {"bar": "missed, with an error in a change of 21% (23% among films), against a bar of 11% and 64% for predicting no change", "least_change_taken_as_resolved": "26%"}, "refractive index": {"bar": "missed, with an error in a change of 4.1% among films, against a bar of 3.5% and 19% for predicting no change", "least_change_taken_as_resolved": "7%"}, "dielectric constant κ": {"bar": "missed, with an error in a change of 37% (45% among films), against a bar of 15% and 90% for predicting no change", "least_change_taken_as_resolved": "45%"}, "Tauc gap": {"bar": "missed, with an error in a change of 23%, against a bar of 9% and 39% for predicting no change", "least_change_taken_as_resolved": "26%"}, "mean bond length": {"bar": "missed, with an error in a change of 2.7% among films, against a bar of 2% and 22% for predicting no change", "least_change_taken_as_resolved": "4%"}, "mean coordination number": {"bar": "missed, with an error in a change of 13% (15% among films), against a bar of 10% and 69% for predicting no change", "least_change_taken_as_resolved": "17%"}}}, "density_g_per_cm3": {"mean": 3.2, "standard_error": 0.041, "cells": 6}, "youngs_modulus_gpa": {"mean": 213.196, "standard_error": 8.298, "cells": 6}, "refractive_index": {"mean": 1.978, "standard_error": 0.009, "cells": 4}, "static_dielectric_constant": {"mean": 9.072, "standard_error": 0.313, "cells": 4}, "tauc_gap_ev": {"mean": 4.731, "standard_error": 0.057, "cells": 4}, "mean_coordination": {"mean": 4.173, "standard_error": 0.023, "cells": 6}, "mean_bond_length_angstrom": {"mean": 1.799, "standard_error": 0.007, "cells": 6}, "formation_energy_ev_per_atom": {"mean": -1.457, "standard_error": 0.01, "cells": 6}, "reuss_lower_bound_on_youngs_modulus_gpa": 205.954, "neighbours": {"La": {"N": {"number": 5.417, "median_distance_angstrom": 2.629}, "O": {"number": 1.833, "median_distance_angstrom": 2.664}}, "N": {"La": {"number": 0.234, "median_distance_angstrom": 2.629}, "Si": {"number": 2.878, "median_distance_angstrom": 1.736}}, "O": {"La": {"number": 0.301, "median_distance_angstrom": 2.664}, "Si": {"number": 2.027, "median_distance_angstrom": 1.648}}, "Si": {"N": {"number": 3.39, "median_distance_angstrom": 1.736}, "O": {"number": 0.627, "median_distance_angstrom": 1.648}}}, "spectrum": {"note": "Near and below the gap it includes the defect states that so fast a quench leaves.", "photon_energy_ev": [3.7, 4.2, 4.7, 5.2, 5.7, 6.2, 6.7, 7.2, 7.7], "epsilon_2": [0.0, 0.0, 0.052, 0.18, 0.49, 1.023, 1.594, 2.19, 2.653]}, "notes_on_the_results": {"remarks": ["HSE06's highest filled and lowest empty levels at Γ, which may be a defect's, lie 4.30, 4.38, 4.54, 4.52 eV apart in the cells. It puts the six levels on each side of the gap 0.95 eV further apart, on average, than r²SCAN+U does.", "Tauc's line is fitted to the cells' mean r²SCAN+U spectrum of independent electrons, raised by that much, where α is 30,000 to 200,000 cm⁻¹. α first reaches 10,000 cm⁻¹ at 4.90 eV and 100,000 cm⁻¹ at 6.00 eV.", "The cells' own indices are 2.004, 1.962, 1.980, 1.967, and those cells' mean density is 3.254 g/cm³."]}, "run_times": ["melt and quench on the learned potential PET-MAD-S 1.6 (with VASP's single points, to correct its pressure), 6 runs (99 to 104 atoms): 6,008 to 6,578 s each on 4 vCPUs (AMD EPYC).", "r²SCAN+rVV10 relaxation in VASP, 6 runs (99 to 104 atoms): 355 to 676 s each on 16 vCPUs (AMD EPYC).", "r²SCAN response to a field in VASP, 4 runs (99 to 104 atoms): 1,118 to 1,531 s each on 16 vCPUs (AMD EPYC).", "r²SCAN+rVV10 force constants in VASP, 4 runs (99 to 104 atoms): 420 to 1,091 s each on 16 vCPUs (AMD EPYC).", "r²SCAN+rVV10 elastic constants in VASP, 6 runs (99 to 104 atoms): 657 to 1,403 s each on 16 vCPUs (AMD EPYC).", "HSE06 levels in VASP, 4 runs (99 to 104 atoms): 90 to 157 s each on 16 vCPUs (AMD EPYC, Intel Xeon).", "r²SCAN+U levels in VASP, 4 runs (99 to 104 atoms): 103 to 160 s each on 4 vCPUs (AMD EPYC).", "r²SCAN+U optical spectrum in VASP, 4 runs (99 to 104 atoms): 324 to 725 s each on 16 vCPUs (AMD EPYC, Intel Xeon)."]}